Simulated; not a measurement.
{"formula": "Ti2FeCu", "space_group": "Fm-3m", "property": "optical response and colour of a metal", "method": {"name": "r²SCAN", "program": "dft", "known_error": "In our tests on 21 metals, its reflectance near 633 nm missed the measured one by 4 percentage points in the median, but by 19 to 28 in copper, TiN and AuAl₂, and in an earlier test by 38 in VN."}, "notes": ["The spectrum is that of independent particles, without local fields or spin–orbit coupling. The free electrons' damping isn't calculated, but taken as 0.1 eV. The transitions between bands are smeared by 0.1 eV, and their lifetimes, which would smooth peaks and dips, are left out.", "A reflectance is a flat surface's at normal incidence, and the colour is that of its mirror reflection in daylight. They and ε are means over polarisations. The film is free-standing and has that mean ε, and the sunlight is AM1.5G. The sphere is far smaller than the wavelength, and a value for a range is a mean over photon energy. The dip is the lowest clear local minimum from 390 to 750 nm, and its place is only rough.", "r²SCAN puts the filled d bands of Cu too high, so any transitions from them begin too low, in a true metal by some tenths of an eV. These are the figures of the magnetic order that is given, and can change much with that order. The plasma energy and colour can be far off if the moments are false.", "The lowest plasmon is taken as the first energy at which ε₁ rises through zero with an ε₂ under 2, or under 5 if that zero is sharp. The strongest peak of energy loss can lie far higher. Over 8 eV ε₁ often grazes zero, so the plasmon can be many eV wide, and another zero could have counted. Its energy hasn't been tested against measurement.", "The remaining notes are on the crystal's structure and ground state.", "r²SCAN puts the magnetic metals Cr, Fe and Co too low in energy beside many of their compounds, so one that has been made can seem unstable, most of all where that element is among its competing phases.", "r²SCAN can give a metal moments that are too large, or that the real one lacks, and can choose the wrong order."], "caution": "The crystal's structure or ground state is in some doubt; see the notes after the results.", "structure": {"cell": {"a": 6.056}, "sites": [["Ti", "8c", 0.25, 0.25, 0.25], ["Fe", "4a", 0, 0, 0], ["Cu", "4b", 0.5, 0.5, 0.5]], "relaxed_in": "r²SCAN", "starting_structure": "a calculated one from the Alexandria database"}, "values": {"unscreened_plasma_energy_of_free_electrons_eV": 4.71, "lowest_plasmon_eV": 8.03, "interband_onset_eV": null, "reflectance_percent": {"450 nm": 51, "550 nm": 49, "633 nm": 44, "650 nm": 44}, "permittivity_at_633_nm": {"ε1": 5.4, "ε2": 14}, "dip_in_reflectance": {"wavelength_nm": 610, "reflectance_percent": 43}, "interband_ε2": {"0.5 eV": 33, "0.75 eV": 30, "1 eV": 33, "1.25 eV": 23, "1.5 eV": 17, "2 eV": 14, "3 eV": 19, "5 eV": 8.9}, "colour_CIELAB": {"L*": 75, "a*": -5, "b*": -4, "C*": 7}, "sunlight_absorbed_by_an_opaque_piece_percent": 44, "daylight_through_a_10_nm_film_percent": 23, "absorption_of_a_small_sphere_in_water_um2_per_um3": {"400 to 700 nm": 12, "700 to 1350 nm": 6.8}, "mean_interband_ε2_from_800_to_2500_nm": 26}, "ground_state": {"method": "r²SCAN", "program": "dft", "energy_above_hull_meV_per_atom": 53, "magnetic_order": "ferrimagnetic"}, "notes_on_the_results": {"notes": ["The mean ε₁ first rises through zero at 1.60 eV, but with an ε₂ of 17 that is too damped to count as a plasmon. The lowest zero that is sharp, or has little loss, is the plasmon at 8.03 eV.", "Up to 8 eV, the mean ε₂ of the transitions between bands has a local peak of 23 at 2.4 eV. It is already over 1 at 0.3 eV, the lowest energy that is looked at, so no onset is given. A clear window, in which it stays under 1 just above the plasmon, is looked for only where the plasmon lies under 5 eV.", "Between 0.5 and 5 eV, a small sphere of it in water absorbs with its most prominent peak at 1.88 eV, where its cross-section for each volume is 11 μm² per μm³ and ε is 4.1 + 15i. By 5 eV that cross-section has risen further, to 59. The sphere's plasmon needs ε₁ near −3.5 and a small ε₂.", "The remaining notes are on the crystal's structure and ground state.", "Another structure of this formula, one from the Materials Project in space group P4/mmm, lies 23 meV per atom below the crystal."]}, "run_times": {"this_property": ["r²SCAN single point with independent-particle optics (4 atoms, 16×16×16 k-mesh, 63 bands, k·p interpolation between the k-points, spin-polarised): 75 s on 4 vCPUs (AMD EPYC)."]}}